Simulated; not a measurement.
{"formula": "RhAsSe", "space_group": "Pca2_1", "property": "refractive index and optical absorption", "method": {"name": "r²SCAN by independent particles, moved to HSE06's gap, without excitons, local fields, phonons or spin–orbit coupling", "program": "dft", "known_error": "In our tests on 54 crystals with direct gaps over 1.2 eV, it missed the refractive index measured below the gap by 3% on average, while Abbe numbers were about a quarter too high, and absorption near the edge was often only half the measured."}, "notes": ["The onsets share the error of HSE06's gap. In our tests on 13 compounds of Ru, Rh or Os without moments, to which it gave under 2.3 eV, HSE06's gap was always wider than the measured one, by 0.35 eV on average.", "Coordinates of k are in the reciprocal axes of the conventional cell."], "caution": "Some of these results are doubtful; see the notes after them.", "values": {"refractive_index_at_long_wavelengths": 4.04, "electronic_permittivity": 16.3, "refractive_index_at_589_nm": 5.55, "refractive_index_at_589_nm_by_polarisation": {"along a": 5.47, "along b": 5.58, "along c": 5.58}, "birefringence_at_long_wavelengths": 0.012, "birefringence_at_589_nm": 0.11, "abbe_number": null, "onset_of_direct_absorption_at_1_per_μm_eV": 2.01, "onset_above_band_gap_eV": 0.55, "onset_of_direct_absorption_at_10_per_μm_eV": 2.12, "direct_absorption_at_589_nm_per_μm": 9.1, "efficiency_of_an_ideal_solar_cell_0.5_μm_thick_by_direct_absorption_percent": 15.0}, "structure": {"cell": {"a": 5.966, "b": 5.99, "c": 5.955}, "sites": [["Rh", "4a", 0.0066, 0.2428, 0], ["As", "4a", 0.1185, 0.1271, 0.3788], ["Se", "4a", 0.1166, 0.6361, 0.1133]], "relaxed_in": "r²SCAN", "starting_structure": "a calculated one from the Open Quantum Materials Database"}, "ground_state": {"method": "r²SCAN", "program": "dft", "energy_above_hull_meV_per_atom": 0, "magnetic_order": "none"}, "notes_on_the_results": {"notes": ["Every transition is moved up by 0.47 eV, which makes the least direct gap 2.01 eV, as in HSE06. The band gap in HSE06 is 1.46 eV, and without phonons nothing is absorbed between the two.", "The transition across r²SCAN's least direct gap, at a point near k = (0.37, 0.33, 0.15), is weak: its Kane energy 2|p|²/m is 0.29 eV, as a mean over polarisations (0.60 along a, 0.17 along b and 0.09 along c). The first transition at that point whose mean Kane energy is 1 eV or more lies 0.70 eV higher.", "Up to 9 eV, the mean ε₂, smoothed, has a peak of 30 at 2.9 eV.", "Light of 589 nm lies above the direct gap, so the index there is the real part of a complex one, which we haven't tested and which can change fast with the wavelength. The mean index rises by 0.9582 from 656 to 486 nm, for an Abbe number of 4.7, which doesn't count, since the crystal absorbs at or near those wavelengths.", "Sunlight (AM1.5G) offers 30.5 mA/cm² above the band gap of 1.46 eV, of which a film 500 nm thick on a mirror, with no reflection at its front, absorbs 14.3 by direct transitions. With only the radiative loss of a perfect absorber with that gap, a film's efficiency would be 15.0%. With so indirect a gap a real film also absorbs with a phonon's help, as silicon does, and could be far more efficient.", "The remaining notes are on the crystal's structure and ground state.", "At its size, the gap in r²SCAN is typically 20 to 40% too narrow, by our tests, and can be under half the real one."]}, "run_times": {"this_property": ["HSE06 single point with band energies (12 atoms, 5×5×5 k-mesh, bands at 11 k-points): 2.0 min on 16 vCPUs (AMD EPYC).", "r²SCAN single point with independent-particle optics, 2 runs (12 atoms, 96 k-points): 36 s (1 k-point for the optics, 39 empty bands) and 13 min (63 empty bands) on 4 vCPUs (AMD EPYC).", "Together these used 87 vCPU-minutes."]}}